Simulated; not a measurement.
{"formula": "BiOCl", "space_group": "P4/nmm", "property": "Raman spectrum", "method": {"name": "harmonic modes at Γ, from force constants by displacements in r²SCAN+rVV10, and Born charges and Raman tensors by perturbation theory in r²SCAN, with Placzek's formula for a powder's areas at 532 nm and 300 K, off resonance", "program": "The DFT code, with our own scripts for the modes, their symmetries and their areas", "known_error": "In our tests on 40 insulators, half of 110 measured Raman lines were met within 1.4%, and nine in ten within 7%; the line of largest area was the one that is measured strongest in 8 of 10 crystals (whose spectra we took from memory), and no efficiency was set against a measured one."}, "notes": ["Strongest means of largest area. Widths aren't calculated, and a narrow line may stand taller.", "Only a few kinds of bond are examined in naming a mode's motion, so it may also stretch others.", "The vibrations are calculated without spin–orbit coupling, which can shift them with such heavy atoms.", "The remaining notes are on the crystal's structure and ground state.", "Without spin–orbit coupling, a wide gap in r²SCAN+rVV10 of an oxide of Bi is typically within about 10% of the measured edge of absorption.", "With spin–orbit coupling a gap in r²SCAN+rVV10 is usually too narrow, so it needn't be nearer the real one than the gap without."], "structure": {"origin_choice": 2, "cell": {"a": 3.887, "c": 7.377}, "sites": [["Bi", "2c", 0.25, 0.25, 0.17], ["O", "2a", 0.75, 0.25, 0], ["Cl", "2c", 0.25, 0.25, 0.6492]], "relaxed_in": "r²SCAN+rVV10", "starting_structure": "a measured one from the Crystallography Open Database"}, "values": {"lines_allowed_by_symmetry": 6, "strongest_line_cm-1": 149, "strongest_line_percent_of_area": 52, "strongest_line_efficiency_1e-9_per_cm_per_sr": 790, "total_efficiency_1e-9_per_cm_per_sr": 1500, "lines": [{"frequency_cm-1": 70, "symmetry": "Eg", "area_percent_of_strongest": 38, "kinetic_energy_and_motion": "Bi 100%"}, {"frequency_cm-1": 149, "symmetry": "A1g", "area_percent_of_strongest": 100, "kinetic_energy_and_motion": "Bi 78%, Cl 22%"}, {"frequency_cm-1": 151, "symmetry": "Eg", "area_percent_of_strongest": 15, "kinetic_energy_and_motion": "Cl 100%"}, {"frequency_cm-1": 203, "symmetry": "A1g", "area_percent_of_strongest": 36, "kinetic_energy_and_motion": "Cl 78%, Bi 22%"}, {"frequency_cm-1": 404, "symmetry": "B1g", "area_percent_of_strongest": 3, "kinetic_energy_and_motion": "O 100%; stretches Bi–O"}, {"frequency_cm-1": 452, "symmetry": "Eg", "area_percent_of_strongest": 1, "kinetic_energy_and_motion": "O 100%; stretches Bi–O"}], "optical_modes_by_where_symmetry_allows_them": {"Raman": "2A1g + B1g + 3Eg", "infrared": "2A2u + 2Eu"}, "mean_electronic_permittivity": 5.57}, "ground_state": {"method": "r²SCAN+rVV10", "program": "dft", "energy_above_hull_meV_per_atom": 0, "magnetic_order": "none"}, "notes_on_the_results": {"notes": ["In the vibration at 149 cm⁻¹, with the largest move of an atom taken as 0.1 Å, the first-order changes of length include +0.04 Å for Bi–O (2.31 Å long).", "A separate calculation of its harmonic spectrum, by frozen waves, found no imaginary mode at its own wavevectors."]}, "run_times": {"this_property": ["r²SCAN+rVV10 finite-difference Γ-point phonons with their ground state (6 atoms, 72 k-points): 21 s on 4 vCPUs (AMD EPYC).", "r²SCAN DFPT permittivity and Born charges with their ground state (6 atoms, 72 k-points, further k-points of its own for the field's response): 16 s on 4 vCPUs (AMD EPYC).", "r²SCAN DFPT Raman tensors and χ⁽²⁾ with their ground state (6 atoms, 48 k-points, 108-point k-mesh for the density and further k-points of its own for the field's response): 13 s on 16 vCPUs (AMD EPYC).", "Together these used 5.9 vCPU-minutes."]}}